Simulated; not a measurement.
{"formula": "LaPO4", "space_group": "P2_1/c", "property": "the gap and the moments in a hybrid functional", "method": {"name": "a hybrid functional, starting from the crystal as relaxed in r²SCAN", "program": "dft", "settings": {"hybrid": "PBE0"}, "run_in": "PBE0", "as_run": ["The DFT code calculated the crystal as relaxed in r²SCAN, with no atom moved, in PBE0, which has 25% exact exchange at every range, with the rest of exchange and correlation from PBE."], "in_general": "Bands and any moments are made self-consistent in the hybrid from the ground state's magnetic order, with atoms held and without spin–orbit coupling. The less a crystal screens, the more exact exchange it needs. In our tests against 125 nonmagnetic solids' measured gaps, HSE06 was mostly nearer where PBE0 gave under 5 eV, which averaged 0.5 too wide. PBE0 was nearer above. Beyond 6.5 eV both fell short. The DFT code gives the levels and the moments, and our own scripts find the band edges among them."}, "notes": ["The DFT code calculated the crystal as relaxed in r²SCAN, with no atom moved, in PBE0, which has 25% exact exchange at every range, with the rest of exchange and correlation from PBE."], "values": {"band_gap_by_PBE0_in_eV": 8.27}, "structure": {"cell": {"a": 6.511, "b": 7.098, "c": 8.299, "beta": 126.42}, "sites": [["La", "4e", 0.1818, 0.16, 0.2826], ["P", "4e", 0.3078, 0.6637, 0.1953], ["O", "4e", 0.1172, 0.6694, 0.6194], ["O", "4e", 0.1959, 0.5078, 0.2507], ["O", "4e", 0.3292, 0.6074, 0.0264], ["O", "4e", 0.4187, 0.215, 0.1291]], "relaxed_in": "r²SCAN", "starting_structure": "a measured one from the Crystallography Open Database"}, "notes_on_the_results": {"notes": ["Band gap (PBE0): 8.27 eV, indirect, from the zone-boundary point k = (0.5, 0, 0) to Γ. The least direct gap is 8.38 eV, at Γ. r²SCAN's own gap is 5.37 eV, from the zone-boundary point k = (0.5, 0, 0) to a point near k = (0.32, 0, −0.37), and its least direct gap is 5.39 eV. Here k is in the reciprocal axes of the conventional cell."]}, "run_times": {"this_calculation": ["PBE0 single point with band energies (24 atoms, 3×3×3 k-mesh, bands at 8 k-points): 5.3 min on 16 vCPUs (Intel Xeon)."]}}